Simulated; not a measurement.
{"formula": "SnSb2O6", "space_group": "P-31m", "property": "refractive index and optical absorption", "method": {"name": "r²SCAN by independent particles, moved to HSE06's gap, without excitons, local fields, phonons or spin–orbit coupling", "program": "dft", "known_error": "In our tests on 54 crystals with direct gaps over 1.2 eV, it missed the refractive index measured below the gap by 3% on average, while Abbe numbers were about a quarter too high, and absorption near the edge was often only half the measured."}, "notes": ["If p, d or f levels of Sb form a band edge, spin–orbit coupling mixes them, which can shrink the spread between polarisations.", "The onsets share the error of HSE06's gap. In our tests on 31 oxides and halides of Zn, Cd, Ga, In, Ge, Sn or Sb, HSE06's gap was nearly always narrower than the measured one, by 0.55 eV on average.", "The remaining notes are on the crystal's structure and ground state.", "The gap in r²SCAN is typically 20 to 30% too narrow, by our tests."], "values": {"refractive_index_at_long_wavelengths": 2.1, "electronic_permittivity": 4.42, "refractive_index_at_589_nm": 2.21, "refractive_index_at_589_nm_by_polarisation": {"across c": 2.19, "along c": 2.25}, "birefringence_at_long_wavelengths": 0.017, "birefringence_at_589_nm": 0.066, "abbe_number": null, "onset_of_direct_absorption_at_1_per_μm_eV": 2.72, "onset_above_band_gap_eV": 0.45, "onset_of_direct_absorption_at_10_per_μm_eV": 3.59, "direct_absorption_at_589_nm_per_μm": 0, "efficiency_of_an_ideal_solar_cell_0.5_μm_thick_by_direct_absorption_percent": 6.6}, "structure": {"cell": {"a": 5.313, "c": 5.267}, "sites": [["Sn", "1a", 0, 0, 0], ["Sb", "2d", "1/3", "2/3", 0.5], ["O", "6k", 0.3753, 0, 0.2914]], "relaxed_in": "r²SCAN", "starting_structure": "a calculated one from the Alexandria database"}, "ground_state": {"method": "r²SCAN", "program": "dft", "energy_above_hull_meV_per_atom": 161, "magnetic_order": "none"}, "notes_on_the_results": {"notes": ["Every transition is moved up by 0.69 eV, which makes the least direct gap 2.70 eV, as in HSE06. The band gap in HSE06 is 2.26 eV, and without phonons nothing is absorbed between the two.", "The transition across r²SCAN's least direct gap, at A, is allowed: its Kane energy 2|p|²/m is 2.37 eV, as a mean over polarisations (0.00 across c and 7.1 along c).", "Some polarisation reaches 1 per μm at 2.70 eV, and at 3.49 eV all of them do, a spread of 0.80 eV. By axis, it is first reached at 3.49 eV across c and 2.70 eV along c.", "Up to 10 eV, the mean ε₂, smoothed by 0.1 eV, has peaks of 3.8 at 4.0 eV, 4.9 at 6.1 eV, 4.9 at 6.6 eV and 4.3 at 8.5 eV.", "The mean index rises by 0.1162 from 656 to 486 nm, for an Abbe number of 10.4, which doesn't count, since the crystal absorbs at or near those wavelengths.", "Sunlight (AM1.5G) offers 9.5 mA/cm² above the band gap of 2.26 eV, of which a film 500 nm thick on a mirror, with no reflection at its front, absorbs 3.7 by direct transitions. With only the radiative loss of a perfect absorber with that gap, a film's efficiency would be 6.6%. With so indirect a gap a real film also absorbs with a phonon's help, as silicon does, and could be far more efficient."]}, "run_times": {"this_property": ["HSE06 single point with band energies (9 atoms, 81 k-points, bands at 4 k-points): 30 s on 16 vCPUs (Intel Xeon).", "r²SCAN single point with independent-particle optics (9 atoms, 150 k-points, 68 bands, k·p interpolation between the k-points): 38 s on 4 vCPUs (Intel Xeon).", "r²SCAN single point with independent-particle optics (9 atoms, 150 k-points, 1 k-point for the optics, 14 empty bands): 13 s on 4 vCPUs (Intel Xeon).", "Together these used 11 vCPU-minutes."]}}